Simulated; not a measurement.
{"formula": "Bi2NiGaO6", "space_group": "R3", "property": "Bader charges", "method": {"name": "r²SCAN+U (U = 2.4 eV on Ni), with Bader's analysis of the density", "program": "our DFT code", "known_error": "In our tests on over 100 crystals, our DFT code's and VASP's mean charges of an element differed by 0.01 e in the median, and by about 0.3 e at most, in perchlorates, where our DFT code's match a calculation with all the electrons."}, "notes": ["Sites are numbered by element in the order of the structure's list, and are given only where an element's atoms differ by 0.05 e or more.", "A Bader charge is not an oxidation state: in a salt it's usually smaller, and in an alloy it also counts how the atoms share the space.", "Our own script averages the atoms' charges, and gives any maximum of the density on a bond between two like atoms of a non-metal or metalloid to those atoms.", "The values leave out spin–orbit coupling.", "The remaining notes are on the crystal's structure and ground state.", "In our tests on oxides of divalent Mn or Ni, the gap in r²SCAN with a U was mostly too narrow, by up to 1.8 eV.", "r²SCAN+U can choose the wrong magnetic order, or give one to a crystal that really has none."], "caution": "The crystal's structure or ground state is in some doubt; see the notes after the results.", "values": {"mean_charges_e": {"Bi": 2.04, "Ni": 1.35, "Ga": 1.98, "O": -1.24}, "charges_of_unlike_sites_e": {"Bi1": 2.11, "Bi2": 1.97, "O1": -1.2, "O2": -1.27}, "mean_basin_volumes_Å3": {"Bi": 16.8, "Ni": 8.8, "Ga": 7.1, "O": 12.1}}, "structure": {"cell": {"a": 5.507, "c": 13.96}, "sites": [["Bi", "3a", 0, 0, 0], ["Bi", "3a", 0, 0, 0.4935], ["Ni", "3a", 0, 0, 0.216], ["Ga", "3a", 0, 0, 0.7169], ["O", "9b", 0.0813, 0.7203, 0.2852], ["O", "9b", 0.0963, 0.3469, 0.7818]], "relaxed_in": "r²SCAN+U (U = 2.4 eV on Ni)", "starting_structure": "a calculated one from the Alexandria database"}, "ground_state": {"method": "r²SCAN+U", "program": "our DFT code", "energy_above_hull_meV_per_atom": 91, "magnetic_order": "antiferromagnetic", "kind_of_order_is_decided_in_this_method": false}, "notes_on_the_results": {"notes": ["The remaining notes are on the crystal's structure and ground state.", "The magnetic order is undecided, since the states that were compared may fill their orbitals differently."]}, "run_times": {"this_property": ["Our DFT code, r²SCAN+U single point with Bader charges (20 atoms, 168 k-points, spin-polarised): 80 s on 16 vCPUs (AMD EPYC)."]}}